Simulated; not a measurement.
{"formula": "Na3PaHf2Te6", "space_group": "P-1", "property": "relaxed structure and formation energy", "method": {"name": "r²SCAN+rVV10", "program": "dft", "known_error": "On compounds of Pa to Cm in our tests, with or without rVV10, it missed over 50 measured formation enthalpies by 0.07 to 0.08 eV per atom and 147 volumes by 2.2% on average. Its competing phases and elements may have used any of our builds. Put on one zero, their energies agreed within 0.13 meV per atom in nine of ten, but about one magnetic run in fifty ended in another state."}, "notes": ["A learned potential took the relaxation's first steps, and DFT finished it. No distortion of lower symmetry was looked for, except any that an order of spins or orbitals brings, so the crystal may be unstable against one.", "The values with spin–orbit coupling rest on a further run, with no atom moved and the spins started along c. All the others leave it out. With Pa to Cm we haven't tested the coupling's effect on the formation energy against measurement, and it can differ much between functionals and between programs.", "The hull is built from a list of measured and predicted phases of these elements, in the same method. Most of those were relaxed by a learned potential and then loosely by DFT, which in a few left the potential's cell as it was.", "In our tests the cohesive energies of 22 transition metals missed by 0.4 eV per atom on average, and a compound carries its elements' errors in proportion.", "In our tests the cohesive energies of Th to Cm missed by up to 1 eV per atom.", "The states at the Fermi level are averaged over about 0.1 eV.", "A label such as Na1 counts that element's sites, in the structure's order.", "Our list of phases has no other structure of this formula, so none was compared.", "Few compounds of Pa have been made, so a missing competing phase is likelier than usual.", "A partly filled 5f shell has several states in r²SCAN, and a calculation can end in one that is up to 0.1 eV per atom above the lowest, with another gap and another ranking of the magnetic orders. In our tests, r²SCAN's volumes for metals with moments on uranium, plutonium or americium ran from 6% too small to 15% too large. An order of the 5f electrons can distort a crystal far more here than it really does: in our tests it strained a cubic one by 3.5%.", "Protactinium has no stable isotope, so this crystal is radioactive.", "DFT can miss strong correlation in the 5f bands of protactinium, so the real states at the Fermi level may be quite different.", "r²SCAN+rVV10 can give a metal moments that are too large, or that the real one lacks, and can choose the wrong order."], "caution": "Some of these results are doubtful; see the notes after them.", "structure": {"cell": {"a": 7.192, "b": 7.193, "c": 8.036, "alpha": 72.51, "beta": 81.47, "gamma": 60.03}, "sites": [["Na", "1a", 0, 0, 0], ["Na", "2i", 0.3127, 0.3531, 0.0051], ["Pa", "1g", 0, 0.5, 0.5], ["Hf", "2i", 0.3531, 0.8492, 0.5012], ["Te", "2i", 0.0032, 0.7785, 0.7235], ["Te", "2i", 0.3451, 0.0744, 0.7462], ["Te", "2i", 0.352, 0.5807, 0.274]], "relaxed_in": "r²SCAN+rVV10", "before_relaxation": {"source": "a calculated one from the Alexandria database", "space_group": "C2/m", "cell": {"a": 7.141, "b": 12.394, "c": 8.243, "beta": 106.87}, "sites": [["Na", "2a", 0, 0, 0], ["Na", "4g", 0, 0.3392, 0], ["Pa", "2d", 0, 0.5, 0.5], ["Hf", "4h", 0, 0.1685, 0.5], ["Te", "4i", 0.2264, 0, 0.7262], ["Te", "8j", 0.2492, 0.174, 0.2714]]}}, "values": {"formation_energy_eV_per_atom": -1.005, "energy_above_hull_meV_per_atom": 53, "cohesive_energy_eV_per_atom": 4.23, "band_gap_eV": 0.0, "states_at_fermi_level_per_eV_per_atom": 0.24, "unenhanced_sommerfeld_coefficient_mJ_per_K2_per_mol_of_atoms": 0.57, "density_g_per_cm3": 6.88, "volume_Å3_per_atom": 28.62, "magnetic_order": "antiferromagnetic", "kind_of_order_is_decided_in_this_method": true, "net_moment_μB_per_formula_unit": 0.0, "formation_energy_with_spin_orbit_eV_per_atom": -0.996, "band_gap_with_spin_orbit_eV": 0.0, "states_at_fermi_level_with_spin_orbit_per_eV_per_atom": 0.29, "dimensions_of_bonding": 3, "is_polar": false, "nearest_neighbours_Å": {"Hf–Te": 2.87, "Pa–Te": 3.08, "Na–Te": 3.09}, "neighbours": {"Na1": "6 Te (2 at 3.09, 2 at 3.13 and 2 at 3.22 Å) [NaTe₆ octahedron, angles 79 to 101°]", "Na2": "6 Te at 3.12 to 3.21 Å [NaTe₆ octahedron, angles 78 to 104°]", "Pa": "6 Te (4 at 3.08 and 2 at 3.11 Å) [PaTe₆ octahedron]", "Hf": "6 Te at 2.87 to 3.03 Å and 1 Hf at 3.70 Å [HfTe₆ octahedron, angles 84 to 100°]", "Te1, Te2 and Te3": "2 Hf at 2.87 to 3.03 Å, 1 Pa at 3.08 to 3.11 Å and 3 Na at 3.09 to 3.22 Å"}, "shortest_distances_of_other_pairs_Å": {"Na–Na": 3.9}, "lowest_mixture_of_other_formulas": [{"formula": "Na2PaTe3", "space_group": "C2/m", "share_of_atoms": 0.5, "formation_energy_eV_per_atom": -1.164, "structure_is_from": "Alexandria"}, {"formula": "NaHf2Te4", "space_group": "P2/m", "share_of_atoms": 0.194, "formation_energy_eV_per_atom": -1.009, "structure_is_from": "Alexandria"}, {"formula": "Na2HfTe3", "space_group": "C2/m", "share_of_atoms": 0.167, "formation_energy_eV_per_atom": -1.092, "structure_is_from": "Alexandria"}, {"formula": "Hf3Te2", "space_group": "I4/mmm", "share_of_atoms": 0.139, "formation_energy_eV_per_atom": -0.709, "structure_is_from": "the Materials Project"}], "energy_above_that_mixture_meV_per_atom": 53}, "notes_on_the_results": {"notes": ["The crystal's relaxation began in space group C2/m with 12 atoms in the primitive cell, and didn't keep that symmetry.", "Through its 6 Te, each Na shares edges with 6 Na, 2 Pa and 4 Hf, and corners with 2 Pa and 4 Hf. Through its 6 Te, Pa shares edges with 6 Na and 6 Hf, and corners with 6 Na. Through its 6 Te, Hf shares edges with 6 Na, 3 Pa and 3 Hf, and corners with 6 Na.", "The formation energy is relative to bcc Na, tetragonal Pa, hcp Hf and trigonal Te.", "The moments on protactinium are the spins alone, without the orbital moment, which opposes the spin and is usually as large or larger. The real moments on protactinium, and their order, may be quite different, and in many such metals they vanish.", "Against the structure on which the magnetic orders were first compared, the lowest one's relaxation strains the crystal by up to 1.6% and shifts atoms by up to 0.22 Å."]}, "run_times": {"relaxation_and_ground_state": ["The learned potential PET-MAD, first guess at the structure, which DFT may not use (12 atoms): 13 s on 4 vCPUs (AMD EPYC).", "r²SCAN+rVV10 single point (12 atoms, 30 k-points, spin-polarised): 57 s on 4 vCPUs (Intel Xeon).", "r²SCAN+rVV10 single point, 20 runs: from 8 s (12 atoms, 100 k-points, spin-polarised, light settings) to 2.8 min (24 atoms, 144 k-points, spin-polarised) on 16 vCPUs, summing to 15 min.", "r²SCAN+rVV10 relaxation, 2 runs (spin-polarised): 72 s (12 atoms, 108 k-points, 9 steps) and 86 s (24 atoms, 72 k-points, 8 steps) on 16 vCPUs.", "r²SCAN+rVV10 single point with band energies (24 atoms, 144 k-points, bands at 200 k-points, spin-polarised): 7.7 min on 16 vCPUs (Intel Xeon).", "r²SCAN+rVV10 single point with density of states (24 atoms, 32 k-points, 256-point k-mesh for the density of states, spin-polarised): 2.1 min on 16 vCPUs (Intel Xeon).", "r²SCAN+rVV10+SOC single point with density of states (24 atoms, 32 k-points, 256-point k-mesh for the density of states): 2.7 min on 16 vCPUs (AMD EPYC).", "Together these used 8.0 vCPU-hours."]}}